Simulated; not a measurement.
{"material": "amorphous Si₈₀B₂₀ oxynitride with 72% N", "nominal_atomic_percent": {"B": 8.34, "N": 41.96, "O": 16.32, "Si": 33.37}, "how_its_cells_were_made": "The learned potential PET-MAD-S 1.6 cooled 6 melts of about 102 atoms (starting temperature 4000 to 4300 K) at 110 to 120 K/ps, with its pressure corrected to DFT's, to 45% of their starting temperature, and then to 300 K in a few ps. VASP, in r²SCAN+rVV10 without spin, then relaxed each glass's atoms and volume at 0 K. Springs kept the hot anions from pairing. So fast a quench leaves more disorder than a real glass has, and the composition may really crystallise or unmix.", "cells": 6, "density": {"method": "The volume that VASP's r²SCAN+rVV10 gave after the learned potential's quench.", "known_error": "It was 4% from the measured density (root mean square) in 45 oxide glasses and dense films.", "g_per_cm3": 2.78}, "thermal_conductivity": {"method": "Calculated by the harmonic theory of Allen and Feldman, in r²SCAN+rVV10 without spin, by our plane-wave PAW DFT code. That relaxed each cell's atoms again at its volume, to 0.003 eV/Å, and found its force constants by perturbation theory, at 500 eV and Γ. They were interpolated to 4×4×4 wavevectors, with the long-ranged forces of the Born charges. Those forces are left out in cell 6, where the filled and empty levels at that k-point, which may be a defect's, lie within 0.5 eV, and the levels there are smeared by 0.05 eV. A mode's diffusivity sums its couplings to the others by the heat flux, and we gave that sum's delta function a Gaussian's standard deviation of 1.8 to 2 meV, which is four spacings of the lower half of the modes. The modes have Bose–Einstein statistics, and the structure is frozen at every temperature. Anharmonicity, the long free paths of sound waves, any electrons' heat and a film's interfaces are left out.", "known_error": "It usually reads low, and it failed its check on films. For about 55 bulk oxide glasses at room temperature, it gave a median 0.8 of the measured value, and 0.65 to 1.1 for eight in ten. About a quarter of those were measured as diffusivities, which we multiplied by our own heat capacities. For 19 oxide and nitride films the median was 0.8 too, but that range was 0.5 to 1.6, and it predicted the changes between one laboratory's films no better than assuming none. In–Zn and In–Ga–Zn oxides read 0.45 to 0.75, and no oxide of Hf or Zr could be checked. Other temperatures are nearly unchecked, and the cold values can be much lower still, as Si₃N₄'s was at 100 K.", "numerical_tests": "In tests on three to fourteen oxide cells each, other k-points, a higher cutoff or HSE06 moved the value at 300 K by under 2%. Twice the atoms moved Al₂O₃'s by 2%, and SiO₂'s by −1 ± 8%. VASP's force constants, with our own sum, agreed within 3% in two cells.", "cautions": ["Some of these results are doubtful; see the notes after them."], "at_300_k_w_per_m_k": 1.23, "its_standard_error_over_the_cells": 0.02, "by_cell_at_300_k_w_per_m_k": {"1": 1.18, "2": 1.28, "3": 1.23, "4": 1.32, "5": 1.17, "6": 1.23}, "thermal_diffusivity_at_300_k_mm2_per_s": 0.621, "by_temperature_w_per_m_k": {"100 K": 0.456, "150 K": 0.732, "200 K": 0.948, "250 K": 1.11, "300 K": 1.23, "400 K": 1.4, "500 K": 1.51, "600 K": 1.58}, "notes_on_the_results": {"cautions": ["In cells 3, 4 and 5, halving or doubling the Gaussian changes the value at 100 K by 12 to 17%."]}}, "minimum_thermal_conductivity": {"method": "Cahill and Pohl's formula, for comparison, with the speeds of sound from Voigt's averages of VASP's r²SCAN+rVV10 elastic constants. For those a learned potential proposed how the ions follow a strain.", "known_error": "For about 75 oxides and nitrides, the value at 300 K was a median 1.0 times the measured one, and 0.7 to 1.6 for eight in ten. Such cells' Young's moduli average about a fifth under the measured ones, so the speeds are probably a tenth low.", "longitudinal_and_transverse_speeds_km_per_s": [9.16, 5.25], "at_300_k_w_per_m_k": 1.5, "at_high_temperature_w_per_m_k": 2.2}, "thermodynamics": {"method": "Our harmonic sums over the same r²SCAN+rVV10 modes of our DFT code, at constant volume.", "known_error": "They weren't checked against measurements. They leave out anharmonicity, expansion, the glass transition and the configurational entropy.", "heat_capacity_j_per_g_k": {"100 K": 0.18, "150 K": 0.333, "200 K": 0.476, "250 K": 0.604, "300 K": 0.714, "400 K": 0.885, "500 K": 1.0, "600 K": 1.08}, "vibrational_entropy_at_300_k_j_per_k_and_mole_of_atoms": 10.2, "zero_point_energy_mev_per_atom": 115.0}, "vibrations": {"method": "Our sums over the same harmonic r²SCAN+rVV10 modes and Allen–Feldman diffusivities of our DFT code, with the cells pooled. A participation ratio is 1 where all atoms share a mode's energy equally.", "known_error": "They weren't checked against measurements. In four cells of various glasses, VASP's wavenumbers agreed within about 5 cm⁻¹ (root mean square). So small a cell describes the lowest band poorly, and overstates a localised mode's participation ratio.", "columns": ["per cent of the modes", "their mean diffusivity in mm²/s", "per cent of the conductivity at 300 K", "their mean participation ratio at Γ", "per cent of the infrared intensity at Γ, by the Born charges of cells 1, 2, 3, 4 and 5"], "by_wavenumber_per_cm": {"0 to 100": [1.2, 2.061, 7.5, 0.26, 0.1], "100 to 200": [7.7, 0.919, 20.4, 0.43, 0.3], "200 to 300": [10.8, 0.776, 22.3, 0.47, 0.7], "300 to 400": [12.4, 0.67, 19.9, 0.48, 2.5], "400 to 500": [11.2, 0.54, 12.5, 0.47, 5.2], "500 to 600": [7.8, 0.48, 6.5, 0.44, 4.9], "600 to 700": [9.0, 0.379, 4.8, 0.35, 6.1], "700 to 800": [8.0, 0.248, 2.3, 0.33, 9.8], "800 to 900": [8.2, 0.201, 1.4, 0.23, 19.0], "900 to 1000": [7.9, 0.202, 1.1, 0.21, 18.6], "1000 to 1100": [6.5, 0.223, 0.7, 0.2, 13.3], "1100 to 1200": [4.3, 0.229, 0.4, 0.14, 8.5], "1200 to 1300": [2.7, 0.164, 0.1, 0.1, 5.5], "1300 to 1400": [1.5, 0.116, 0.0, 0.06, 3.8], "1400 to 1500": [0.6, 0.032, 0.0, 0.03, 1.2], "1500 to 1600": [0.1, 0.03, 0.0, 0.02, 0.5]}}, "dielectric_response": {"method": "Perturbation theory in r²SCAN+rVV10 by our DFT code, on a shifted 2×2×2 mesh, with the ions' part from the harmonic modes at Γ. One soft mode can dominate that part in a cell, so these are medians over cells 1, 2, 3, 4 and 5.", "known_error": "These weren't themselves checked against measurements. In 356 oxide cells both constants were a median 2% above those of a method in VASP, whose static constant erred by about 25% against measured oxides. That one was 1.6 to 1.8 times too high for five of nine films with much La or Zr, and only 0.4 to 0.6 of the four highest measured constants, those of Nb₂O₅, SrTa₂O₆, LaLuO₃ and a bismuth borate.", "electronic_dielectric_constant": 3.49, "static_dielectric_constant": 6.91, "mean_born_charges_e": {"B": 2.07, "N": -2.25, "O": -1.93, "Si": 3.26}}, "run_times": ["r²SCAN+rVV10 relaxation, perturbation theory with a field and Allen–Feldman sums in our DFT code, 5 runs (98 to 103 atoms): 292 to 493 s each on 16 vCPUs (AMD EPYC).", "r²SCAN+rVV10 relaxation, perturbation theory and Allen–Feldman sums in our DFT code (103 atoms): 402 s on 16 vCPUs (AMD EPYC)."]}